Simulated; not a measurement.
{"material": "amorphous Si₆₀B₄₀ oxide", "family": "silicate glasses and oxynitrides", "design": {"base": "Si", "second": "B", "second_percent": 40, "third": null, "third_percent": 0, "fourth": null, "fourth_percent": 0, "nitrogen": 0}, "nominal_atomic_percent": {"B": 14.29, "O": 64.29, "Si": 21.43}, "method": "One cell of this glass, which learned potentials quenched from the melt and DFT then relaxed. One cell's values scatter about the glass's. Springs kept the hot anions from pairing. So fast a quench leaves more disorder than a real glass has, and the composition may really crystallise or unmix. VASP then calculated the cells in r²SCAN+rVV10 at one k-point, without spin. A cell counts as relaxed if no force is over 0.15 eV/Å. A learned potential proposes how the ions follow a strain or a field, and directions in which it slides are pinned. That can leave one cell's modulus a fifth too high. The moduli are Voigt's averages, an upper bound. Neighbours are counted within 1.32 times the cation's usual distance to its three nearest anions, and their means are over the cations. The mean bond length averages each kind of bond's median. The formation energy is from the elements' crystals and molecules, whose runs had their own cutoff and k-meshes, with no correction. The electrons' responses are plain r²SCAN's. The spectrum is of independent electrons on a finer mesh, with the empty bands raised by HSE06's shift. Tauc's line is fitted where α is 30,000 to 200,000 per cm, and no gap is given where it ends well below the cells' lowest transitions. The index is at 633 nm, from ε∞ in a finite field, with that spectrum's dispersion.", "check_against_measurements": {"summary": "Against measurements on dense films and bulk glasses of oxides and oxynitrides, this method's mean error, and its root-mean-square error in a change, were: density 1% low and 5% (45 cases); Young's modulus 18% low and 21% (29 cases); index 1% high and 3% (34 cases); dielectric constant κ 3% low and 37% (76 cases); Tauc gap 13% low and 23% (31 cases, and 1 with no value). Over amorphous materials of all sorts, they were 1% high and 2% for 50 bond lengths, and 1% high and 13% for 53 coordination numbers. No formation energy or thermal conductivity was compared.", "properties": {"density": {"bar": "met", "least_change_taken_as_resolved": "12%"}, "Young's modulus": {"bar": "missed, with an error in a change of 21% (23% among films), against a bar of 11% and 64% for predicting no change", "least_change_taken_as_resolved": "26%"}, "refractive index": {"bar": "missed, with an error in a change of 4.1% among films, against a bar of 3.5% and 19% for predicting no change", "least_change_taken_as_resolved": "7%"}, "dielectric constant κ": {"bar": "missed, with an error in a change of 37% (45% among films), against a bar of 15% and 90% for predicting no change", "least_change_taken_as_resolved": "45%"}, "Tauc gap": {"bar": "missed, with an error in a change of 23%, against a bar of 9% and 39% for predicting no change", "least_change_taken_as_resolved": "26%"}, "mean bond length": {"bar": "missed, with an error in a change of 2.7% among films, against a bar of 2% and 22% for predicting no change", "least_change_taken_as_resolved": "4%"}, "mean coordination number": {"bar": "missed, with an error in a change of 13% (15% among films), against a bar of 10% and 69% for predicting no change", "least_change_taken_as_resolved": "17%"}}}, "atoms_in_the_cell": {"B": 14, "O": 63, "Si": 21}, "density_g_per_cm3": 2.07, "youngs_modulus_gpa": 45.393, "mean_coordination": 3.6, "mean_bond_length_angstrom": 1.536, "formation_energy_ev_per_atom": -2.789, "static_dielectric_constant": 3.545, "refractive_index": 1.457, "tauc_gap_ev": 8.355, "bulk_modulus_gpa": 28.172, "shear_modulus_gpa": 18.43, "electronic_dielectric_constant": 2.101, "hse06_gap_between_levels_at_gamma_ev": 7.491, "failures": [], "structure_from_the_learned_potential": {"cubic_cell_side_angstrom": 11.216, "positions_angstrom": {"B": [[8.862, 5.612, 10.081], [4.702, 10.263, 8.611], [0.49, 8.469, 10.72], [3.273, 0.219, 6.86], [8.978, 7.389, 2.334], [5.719, 0.906, 9.332], [10.948, 5.692, 6.995], [3.968, 8.147, 9.383], [2.62, 9.843, 5.092], [7.038, 0.885, 5.404], [10.553, 10.202, 9.493], [8.728, 3.623, 8.501], [0.11, 1.402, 5.883], [0.914, 8.183, 4.456]], "O": [[7.487, 3.827, 7.965], [10.818, 3.5, 1.563], [4.075, 0.074, 7.941], [0.908, 10.744, 2.559], [11.03, 8.55, 5.201], [8.343, 5.347, 0.091], [3.06, 10.6, 4.045], [8.281, 3.138, 1.745], [6.699, 1.348, 8.497], [0.982, 4.221, 3.712], [3.143, 0.616, 1.743], [7.143, 2.072, 6.001], [10.028, 1.225, 2.524], [6.418, 4.986, 1.781], [5.317, 8.246, 1.367], [3.673, 8.817, 10.553], [2.689, 10.317, 6.352], [7.805, 7.775, 1.77], [5.079, 3.041, 7.294], [3.964, 5.079, 3.096], [10.716, 5.263, 5.709], [2.167, 3.12, 1.585], [4.884, 1.795, 9.965], [0.785, 7.478, 3.3], [2.981, 9.161, 1.835], [3.361, 3.972, 5.606], [6.71, 3.379, 10.909], [3.049, 1.482, 6.393], [9.387, 2.472, 8.175], [5.601, 10.749, 9.514], [10.016, 6.96, 1.577], [1.91, 4.98, 10.065], [3.399, 6.609, 0.586], [4.444, 8.933, 8.376], [5.986, 6.849, 3.511], [1.085, 5.602, 1.507], [0.069, 0.918, 7.157], [4.39, 4.481, 10.465], [9.119, 7.448, 3.702], [0.532, 2.698, 9.233], [0.169, 9.781, 10.506], [11.214, 0.555, 4.814], [9.301, 4.567, 9.294], [10.353, 0.334, 9.411], [6.279, 10.974, 5.802], [0.339, 7.536, 9.726], [0.517, 4.981, 7.841], [2.685, 3.517, 8.089], [0.256, 2.755, 5.769], [4.682, 2.663, 1.152], [9.026, 6.904, 9.672], [6.487, 9.398, 3.482], [3.78, 2.424, 3.568], [5.772, 4.193, 4.314], [9.825, 9.968, 3.382], [9.935, 9.256, 8.687], [10.375, 6.876, 7.392], [3.767, 6.793, 9.253], [0.927, 8.101, 0.729], [8.356, 9.263, 5.397], [7.788, 0.479, 4.31], [2.142, 8.576, 4.865], [9.708, 3.486, 3.949]], "Si": [[7.481, 4.208, 0.842], [4.14, 3.865, 4.21], [0.41, 7.022, 1.807], [10.793, 0.055, 3.321], [2.52, 10.553, 2.511], [10.203, 7.636, 8.811], [5.117, 3.102, 10.883], [3.535, 2.967, 6.869], [6.599, 2.575, 7.441], [7.212, 10.174, 4.682], [5.612, 5.331, 3.127], [9.674, 2.801, 2.465], [10.731, 1.63, 8.522], [9.602, 8.778, 4.479], [6.402, 8.08, 2.534], [11.016, 3.956, 4.795], [3.794, 8.19, 0.826], [1.002, 4.109, 2.082], [3.334, 5.711, 10.422], [3.417, 2.182, 2.006], [1.37, 4.048, 8.839]]}}, "structure_relaxed_by_dft": {"cubic_cell_side_angstrom": 11.195, "positions_angstrom": {"B": [[8.857, 5.598, 10.089], [4.708, 10.24, 8.598], [0.496, 8.466, 10.709], [3.27, 0.219, 6.853], [8.967, 7.375, 2.314], [5.713, 0.906, 9.316], [10.932, 5.691, 6.982], [3.945, 8.128, 9.357], [2.633, 9.822, 5.081], [7.037, 0.897, 5.381], [10.503, 10.194, 9.498], [8.714, 3.627, 8.478], [0.128, 1.389, 5.88], [0.927, 8.14, 4.446]], "O": [[7.469, 3.836, 7.944], [10.779, 3.483, 1.558], [4.094, 0.081, 7.921], [0.92, 10.73, 2.561], [11.018, 8.497, 5.196], [8.348, 5.322, 0.125], [3.074, 10.59, 4.04], [8.24, 3.124, 1.774], [6.688, 1.356, 8.474], [0.99, 4.197, 3.689], [3.154, 0.611, 1.725], [7.133, 2.085, 5.977], [10.003, 1.212, 2.532], [6.385, 4.98, 1.776], [5.312, 8.239, 1.337], [3.635, 8.801, 10.526], [2.695, 10.289, 6.345], [7.791, 7.759, 1.751], [5.061, 3.037, 7.264], [3.93, 5.088, 3.086], [10.723, 5.262, 5.69], [2.152, 3.097, 1.555], [4.87, 1.792, 9.943], [0.799, 7.419, 3.298], [2.984, 9.141, 1.844], [3.322, 3.977, 5.597], [6.703, 3.373, 10.885], [3.023, 1.482, 6.393], [9.372, 2.478, 8.133], [5.601, 10.724, 9.508], [10.014, 6.968, 1.556], [1.893, 4.968, 10.064], [3.4, 6.592, 0.589], [4.442, 8.912, 8.358], [5.96, 6.851, 3.497], [1.079, 5.576, 1.475], [0.087, 0.913, 7.159], [4.381, 4.471, 10.429], [9.096, 7.419, 3.688], [0.521, 2.692, 9.234], [0.141, 9.775, 10.517], [0.008, 0.54, 4.814], [9.278, 4.557, 9.288], [10.306, 0.347, 9.407], [6.266, 10.962, 5.773], [0.35, 7.539, 9.705], [0.503, 4.967, 7.835], [2.673, 3.513, 8.088], [0.279, 2.744, 5.757], [4.681, 2.673, 1.152], [9.022, 6.893, 9.682], [6.489, 9.393, 3.455], [3.746, 2.431, 3.558], [5.736, 4.192, 4.308], [9.822, 9.927, 3.38], [9.894, 9.247, 8.683], [10.351, 6.87, 7.385], [3.745, 6.774, 9.228], [0.958, 8.087, 0.73], [8.346, 9.242, 5.392], [7.802, 0.479, 4.295], [2.152, 8.56, 4.837], [9.695, 3.476, 3.955]], "Si": [[7.458, 4.194, 0.855], [4.102, 3.872, 4.202], [0.427, 7.002, 1.795], [10.778, 0.044, 3.323], [2.53, 10.538, 2.507], [10.18, 7.63, 8.805], [5.11, 3.098, 10.855], [3.512, 2.97, 6.858], [6.584, 2.583, 7.418], [7.209, 10.157, 4.667], [5.582, 5.332, 3.121], [9.642, 2.785, 2.473], [10.702, 1.628, 8.512], [9.59, 8.738, 4.477], [6.388, 8.073, 2.51], [11.013, 3.946, 4.788], [3.781, 8.179, 0.819], [0.993, 4.09, 2.058], [3.321, 5.697, 10.403], [3.413, 2.177, 1.99], [1.354, 4.041, 8.835]]}}, "run_times": ["melt and quench on the learned potential PET-MAD-S 1.6 (with VASP's single points, to correct its pressure), 4 runs (98 atoms): 6,847 to 7,522 s each on 4 vCPUs (AMD EPYC).", "r²SCAN+rVV10 relaxation in VASP, 6 runs (98 atoms): 209 to 613 s each on 16 vCPUs (AMD EPYC, Intel Xeon).", "r²SCAN response to a field in VASP, 4 runs (98 atoms): 693 to 1,427 s each on 16 vCPUs (AMD EPYC, Intel Xeon).", "r²SCAN response to a field in VASP (again, by damped steps, as the Born charges had missed their sum rule), 3 runs (98 atoms): 842 to 2,381 s each on 16 vCPUs (AMD EPYC, Intel Xeon).", "r²SCAN+rVV10 force constants in VASP, 4 runs (98 atoms): 321 to 613 s each on 16 vCPUs (AMD EPYC, Intel Xeon).", "r²SCAN+rVV10 elastic constants in VASP, 5 runs (98 atoms): 634 to 818 s each on 16 vCPUs (AMD EPYC, Intel Xeon).", "HSE06 levels in VASP, 4 runs (98 atoms): 84 to 139 s each on 16 vCPUs (AMD EPYC, Intel Xeon).", "r²SCAN optical spectrum in VASP, 4 runs (98 atoms): 345 to 587 s each on 16 vCPUs (AMD EPYC, Intel Xeon).", "melt and quench on the learned potential PET-MAD-S 1.6, 2 runs (98 atoms): 8,345 to 8,552 s each on 4 vCPUs (AMD EPYC).", "r²SCAN+rVV10 elastic constants in VASP, with no result: 1,055 s on 16 vCPUs (AMD EPYC)."]}